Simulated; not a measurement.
{"formula": "CuCr2S4", "space_group": "Fd-3m", "property": "band gap", "method": {"name": "HSE06, without phonons or spin–orbit coupling", "program": "dft", "known_error": "In our tests HSE06 left no gap in two magnets that are measured to have one of about 1 eV or more."}, "notes": ["The calculation keeps the crystal's symmetry, so it could miss a gap that needs orbitals or charges to order, or atoms to pair.", "The remaining notes are on the crystal's structure and ground state.", "Without a U, r²SCAN can turn an insulating sulfide or selenide with moments into a metal, as r²SCAN did GaV₄S₈ in our tests, though most such metals had no gap in HSE06 either.", "r²SCAN can give a metal moments that are too large, or that the real one lacks, and can choose the wrong order."], "structure": {"origin_choice": 2, "cell": {"a": 9.836}, "sites": [["Cu", "8a", 0.125, 0.125, 0.125], ["Cr", "16d", 0.5, 0.5, 0.5], ["S", "32e", 0.2573, 0.2573, 0.2573]], "relaxed_in": "r²SCAN", "starting_structure": "a measured one from the Crystallography Open Database"}, "values": {"band_gap_eV": 0.0}, "measured": ["Measured: band gap 0 eV (spinel, metallic, no gap)."], "ground_state": {"method": "r²SCAN", "program": "dft", "energy_above_hull_meV_per_atom": 0, "band_gap_eV": 0.0, "magnetic_order": "ferromagnetic"}, "notes_on_the_results": {"notes": ["It isn't counted as a half-metal in HSE06: the minority spin has a gap of 1.82 eV, but the Fermi level lies at or beyond its lower edge."]}, "run_times": {"this_property": ["HSE06 single point with band energies, 2 runs (14 atoms, 4×4×4 k-mesh, bands at 3 k-points, spin-polarised): 82 to 96 s each on 16 vCPUs (AMD EPYC).", "PBEsol+U single point, 6 runs (14 atoms, 16 k-points, spin-polarised): 11 to 36 s each on 4 vCPUs, summing to 1.8 min.", "PBEsol+U search for the lowest filling of the orbitals (14 atoms, 16 k-points, spin-polarised, light settings): 7 s on 4 vCPUs (AMD EPYC).", "Together these used 55 vCPU-minutes."]}}